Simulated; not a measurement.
{"formula": "ScZnIn", "space_group": "Imm2", "property": "Bader charges", "method": {"name": "r²SCAN, with Bader's analysis of the density", "program": "our DFT code", "known_error": "In our tests on over 100 crystals, our DFT code's and VASP's mean charges of an element differed by 0.01 e in the median, and by about 0.3 e at most, in perchlorates, where our DFT code's match a calculation with all the electrons."}, "notes": ["A Bader charge is not an oxidation state: in a salt it's usually smaller, and in an alloy it also counts how the atoms share the space.", "Our own script averages the atoms' charges, and gives any maximum of the density on a bond between two like atoms of a non-metal or metalloid to those atoms.", "Electrons between the atoms, as in an electride, count as an atom's unless the density has a maximum there."], "caution": "The crystal's structure or ground state is in some doubt; see the notes after the results.", "values": {"mean_charges_e": {"Sc": 1.43, "Zn": -0.58, "In": -0.85}, "mean_basin_volumes_Å3": {"Sc": 13.1, "Zn": 20.0, "In": 27.1}}, "structure": {"cell": {"a": 4.531, "b": 6.728, "c": 7.889}, "sites": [["Sc", "2a", 0, 0, 0], ["Sc", "2b", 0, 0.5, 0.0076], ["Zn", "4d", 0, 0.2048, 0.6718], ["In", "4d", 0, 0.2343, 0.3361]], "relaxed_in": "r²SCAN", "starting_structure": "a calculated one from the Open Quantum Materials Database"}, "ground_state": {"method": "r²SCAN", "program": "our DFT code", "energy_above_hull_meV_per_atom": 42, "magnetic_order": "ferromagnetic", "kind_of_order_is_decided_in_this_method": false}, "notes_on_the_results": {"notes": ["The remaining notes are on the crystal's structure and ground state.", "The crystal lies 42 meV per atom above another structure of this formula, one from OQMD in space group P6_3mc.", "The magnetic order is undecided, since the lowest states are too close to rank with confidence. DFT often gives a metal weak moments that the real one lacks, so this one's may not be real."]}, "run_times": {"this_property": ["Our DFT code, r²SCAN single point with Bader charges (6 atoms, 768 k-points, spin-polarised): 3.3 min on 4 vCPUs (Intel Xeon)."]}}